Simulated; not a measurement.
{"title": "BCl₃(g) → BCl₂* + Cl*, at the two atoms of one dimer (bare Si and bare Si) on otherwise H-covered Si(001)-2×1", "sort": "dissociative adsorption", "process": "epitaxy on Si from the vapour, or its doping, pretreatment or contamination", "equation": "BCl₃(g) → BCl₂* + Cl*", "surface": "H-covered Si(001)-2×1: rows of dimers, eight to a cell. Each dangling bond bears H, except at the reacting site. The site is the two atoms of one dimer (Si and Si), which are bare. What it costs to uncover a site isn't counted. In the equation, * marks a group on the surface.", "molecules": ["boron trichloride"], "series": [{"series": "dissociative adsorption, as the reaction changes (crystal: Si; face: (001)-2×1; cover of the other sites: H; at the two atoms of one dimer (bare Si and bare Si))", "what_changes": "the reaction", "here": "BCl₃(g) → BCl₂* + Cl*"}, {"series": "dissociative adsorption, as the crystal changes (reaction: BCl₃(g) → BCl₂* + Cl*; face: (001)-2×1; cover of the other sites: H; site: the two atoms of one dimer)", "what_changes": "the crystal", "here": "Si, at the two atoms of one dimer (bare Si and bare Si)"}, {"series": "dissociative adsorption, as the face changes (reaction: BCl₃(g) → BCl₂* + Cl*; crystal: Si; cover of the other sites: H)", "what_changes": "the face", "here": "(001)-2×1, at the two atoms of one dimer (bare Si and bare Si)"}, {"series": "dissociative adsorption, as the cover of the other sites changes (reaction: BCl₃(g) → BCl₂* + Cl*; crystal: Si; face: (001)-2×1; at the two atoms of one dimer (bare Si and bare Si))", "what_changes": "the cover of the other sites", "here": "H"}, {"series": "dissociative adsorption, as the site changes (reaction: BCl₃(g) → BCl₂* + Cl*; crystal: Si; face: (001)-2×1; cover of the other sites: H)", "what_changes": "the site", "here": "at the two atoms of one dimer (bare Si and bare Si)"}, {"series": "dissociative adsorption, as the site's atoms change (reaction: BCl₃(g) → BCl₂* + Cl*; crystal: Si; face: (001)-2×1; cover of the other sites: H; site: the two atoms of one dimer)", "what_changes": "the site's atoms", "here": "at the two atoms of one dimer (bare Si and bare Si)"}], "method": {"slab": "The slab has 7 atomic layers, and was built at the bulk's r²SCAN+rVV10 lattice constants. Its lowest two layers are held, as is the underside's ending of H. The top's reconstruction and cover were chosen, and weren't tested against others. For this record DFT relaxed all but the 64 held atoms of the slab's 158 (Si₁₁₂H₄₆), in a periodic cell of 15.37 by 15.37 Å at 90° (2.36 nm²) that is 25 Å high.", "dft": "Plane-wave PAW DFT in our DFT code, with a cutoff of 510 eV (around which the plane waves fade out), the single k-point (0.25, 0.25), Gaussian smearing of 0.02 eV and a dipole correction. Each gas is one molecule in a box, at the same cutoff. Structures were converged on r²SCAN+rVV10's own forces, to 0.03 eV/Å unless a doubt says otherwise, by our optimiser, in which a learned potential only chooses the next point. Each energy is then a single point with a search for lower electronic states, magnetic ones included. The values in HSE06-D3(BJ), rev-vdW-DF2 and RPBE are such single points on r²SCAN+rVV10's structures, and not those methods' own minima or saddles. RPBE has no dispersion term, so can put a state that dispersion binds, as it does a large adsorbed molecule, far too high.", "search": "Paths were searched with the potential PET-MAD (PET-MAD-S 1.6, learned from r²SCAN without spin), with D3(BJ) added. From 2 choices of reacting atoms it relaxed 96 poses with the bonds half made, tried to climb from 2 of them to saddles, and drove the bonds from 10 other starts, and found 10 paths, repeats included. 2 of the lowest paths were then tried in DFT. The record gives one that runs downhill from the gas if there is one, and otherwise the lowest, preferring those without side reactions. A lower path, or another reaction altogether, may exist. Any barrier between the gas and the path's start wasn't searched for in DFT.", "clusters": "A value “on a cluster” is the slab's in HSE06-D3(BJ), plus the named method's less HSE06-D3(BJ)'s on H12BCl3Si9, which is cut from each structure around the reacting atoms, with H on its 12 cut bonds. A gas is its own cluster. Those runs are our DFT code's, all-electron and scalar-relativistic, with the functionals in x2c-TZVPPall with added diffuse functions, and with no counterpoise correction. Whatever the cluster leaves out, such as most of a molecule's binding by dispersion, stays the hybrid's. As a test of the cut, the change from r²SCAN+rVV10 to HSE06-D3(BJ) in the reaction energy differs by 0.04 eV between cluster and slab, or 1% of that value.", "zero_point_terms": "They are harmonic, from the vibrations of 10 atoms at and around the reacting bonds, with all the others held. Each is for r²SCAN+rVV10's own states, and needn't suit a method whose value is between others.", "warnings": "The optimiser's points go through the program's interface for dynamics, which can warn of a trajectory's energy whenever the search jumps to an unrelated structure. A real change of electronic state at a given structure shows against its single point, and is then listed as a doubt."}, "known_errors": ["This sort of step missed our check against measurements. Against 3 measured activation energies of hydrides' and HCl's sticking on Si(001) and Ge(001), with zero-point terms added and the lowest of our mechanisms for each, r²SCAN+rVV10 was off by 0.33 eV on average (98% of their mean size), and too low in each. On the same structures the error was 0.26 eV (77%) in HSE06-D3(BJ), 0.21 eV (62%) in rev-vdW-DF2, 0.19 eV (57%) in RPBE. An apparent activation energy of sticking is only a rough measure of the saddle's energy from the gas.", "In 94 random steps of this kind, a second search with two to four times the tries found a path more than 0.1 eV lower, or one with no barrier, in 6, where barriers averaged 1.0 eV. Six slower ones hadn't ended, and neither search can find a mechanism that wasn't among its routes.", "On our structures, mostly of non-metals, VASP's single points repeated 133 of r²SCAN+rVV10's barriers to 0.008 eV on average (1% of their mean size), and 159 reaction energies to 0.012 eV (1%). A finer k-mesh moved such values by under 0.01 eV on average (under 1%), and by 0.17 eV at most.", "Energies are electronic ones, extrapolated to no smearing, with no zero-point, thermal or entropy terms and no spin–orbit coupling. They hold for this slab and coverage, and the slab's size wasn't varied for this case."], "reacting_bonds": {"site_and_mechanism": "BCl₂ goes to a surface Si atom and Cl to the other", "bonds_to_form": ["B159–Si12", "Cl160–Si11"], "bonds_to_break": ["B159–Cl160"]}, "outcome": "No barrier was found along this path. DFT followed it downhill to the reacted state. It starts 0.22 eV below the reactants apart, with the gas's nearest atom 3.6 Å from one of the surface's.", "values": [{"quantity": "barrier from the path's start to its end", "definition": "No saddle was found, in r²SCAN+rVV10. The other methods didn't test that.", "eV": {"r²SCAN+rVV10": 0.0}}, {"quantity": "reaction energy", "definition": "The energy of the path's end less that of the reactants apart. It's negative where the step releases energy. The product is the minimum in which this path ends, and may not be the lowest.", "eV": {"r²SCAN+rVV10": -2.49, "HSE06-D3(BJ)": -2.59, "rev-vdW-DF2": -2.3, "RPBE": -1.64, "ωB97M-V on a cluster": -2.59}, "agreement": "The slab's 3 methods with dispersion agree on the sign, and span 0.29 eV, or 12% of r²SCAN+rVV10's value. RPBE, without dispersion, has the same sign as r²SCAN+rVV10.", "zero_point_term_to_add_eV": {"r²SCAN+rVV10": 0.03}}], "notes": ["HSE06-D3(BJ)'s values, and those on a cluster that build on them, are less sure, since the program warned of the surface before the step (dispersion reference change)."], "states": {"about": "All of these are r²SCAN+rVV10's, unless a key names another method. An atom's number is its place in the cell, and a bonded neighbour is any atom within about 1.3 times the sum of the covalent radii, which at a saddle can be a mere contact. Energies count from the surface before the step, with any arriving gas far away. Bader's charges are left out where their basins were doubtful, and on a slab with covalent bonds between like atoms, where their signs can mislead. Löwdin's are on another scale, and are too positive by the electrons that their orbitals miss, as their mean shows. A slab's gap and edges are those of the whole thin slab at its k-points, surface states and underside included, so they aren't the material's own. Those points omit Γ, so they can overstate even the slab's gap, and serve only to compare states. Where a molecule has no bound empty level, its LUMO is a state of its box. The dipole is the whole cell's, and is positive where its positive end is on top.", "in_order": [{"state": "the surface before the step", "is": "a minimum", "bonded_neighbours_Å": {"Si11": "Si12 2.30, Si23 2.38, Si27 2.38", "Si12": "Si11 2.30, Si28 2.33, Si24 2.33"}, "loewdin_charges_e": {"Si11": -0.14, "Si12": 0.22, "mean of all atoms": 0.04}, "gap_eV": {"r²SCAN+rVV10": 1.17, "HSE06-D3(BJ)": 1.56}, "band_edges_from_the_vacuum_eV": {"r²SCAN+rVV10": {"highest_filled": -5.15, "lowest_empty": -3.97}, "HSE06-D3(BJ)": {"highest_filled": -5.33, "lowest_empty": -3.77}}, "dipole_e_Å": 0.14}, {"state": "the arriving gas", "is": "a molecule of BCl₃", "lengths_Å": {"B159–Cl160": 1.74}, "bonded_neighbours_Å": {"B159": "Cl160 1.74, Cl161 1.74, Cl162 1.74", "Cl160": "B159 1.74"}, "loewdin_charges_e": {"B159": 0.2, "Cl160": 0.01, "mean of all atoms": 0.06}, "homo_lumo_gap_eV": {"r²SCAN+rVV10": 5.6, "HSE06-D3(BJ)": 6.52}}, {"state": "the path's start", "is": "no minimum, but the point from which DFT's free relaxation began, as the potential's search placed it", "energy_eV": -0.22, "lengths_Å": {"B159–Si12": 3.95, "Cl160–Si11": 5.01, "B159–Cl160": 1.74}}, {"state": "the path's end", "is": "a minimum", "energy_eV": -2.49, "lengths_Å": {"B159–Si12": 2.01, "Cl160–Si11": 2.08, "B159–Cl160": 3.97}, "bonded_neighbours_Å": {"Si11": "Cl160 2.08, Si23 2.35, Si27 2.35, Si12 2.42", "Si12": "B159 2.01, Si28 2.35, Si24 2.37, Si11 2.42", "B159": "Cl161 1.75, Cl162 1.75, Si12 2.01", "Cl160": "Si11 2.08"}, "loewdin_charges_e": {"Si11": 0.38, "Si12": 0.12, "B159": 0.0, "Cl160": -0.24, "mean of all atoms": 0.04}, "gap_eV": {"r²SCAN+rVV10": 1.96, "HSE06-D3(BJ)": 2.42}, "dipole_e_Å": 0.01}]}, "structures": {"about": "Positions in Å of the reacting groups and the atoms that hold them, with the vacuum along +z. The slab is periodic in its plane, so two bonded atoms may be printed a cell apart. The minima and saddles are r²SCAN+rVV10's.", "the path's start": "Si11 8.75 7.69 14.54; Si12 10.96 7.68 15.19; Si23 7.79 5.72 13.77; Si24 11.42 5.81 13.81; Si27 7.79 9.66 13.77; Si28 11.42 9.56 13.81; B159 11.44 8.08 19.10; Cl160 10.02 9.10 19.18; Cl161 11.30 6.38 19.45; Cl162 12.99 8.77 18.72", "the path's end": "Si11 8.40 7.68 14.95; Si12 10.81 7.71 14.99; Si23 7.79 5.75 13.76; Si24 11.42 5.76 13.77; Si27 7.80 9.62 13.75; Si28 11.43 9.62 13.76; B159 11.56 7.64 16.84; Cl160 7.59 7.70 16.87; Cl161 10.98 6.49 18.01; Cl162 12.86 8.73 17.31"}, "run_times": ["relaxations with the learned potential PET-MAD and D3(BJ) (158 atoms): 36 s on 8 vCPUs (Intel Xeon).", "search for the step's paths with the learned potential PET-MAD and D3(BJ) (162 atoms): 2,392 s on 16 vCPUs (AMD EPYC).", "r²SCAN+rVV10 relaxation in our DFT code, with the learned potential PET-MAD choosing the steps, 3 runs (158 to 162 atoms): 59 to 407 s each on 16 vCPUs (AMD EPYC, Intel Xeon).", "r²SCAN+rVV10 single point in our DFT code, with a search for lower electronic states, 5 runs (158 to 162 atoms): 126 to 212 s each on 16 vCPUs (AMD EPYC).", "r²SCAN+rVV10 relaxation of a molecule in our DFT code, with the learned potential PET-MAD choosing the steps (4 atoms): 14 s on 8 vCPUs (AMD EPYC).", "r²SCAN+rVV10 single point of a molecule in our DFT code, with a search for lower electronic states (4 atoms): 15 s on 8 vCPUs (AMD EPYC).", "r²SCAN+rVV10 search for saddles and their ends in our DFT code, with the learned potential PET-MAD choosing the steps (162 atoms): 1,725 s on 16 vCPUs (AMD EPYC).", "rev-vdW-DF2 single point of a molecule in our DFT code, with a search for lower electronic states (4 atoms): 17 s on 8 vCPUs (AMD EPYC).", "RPBE single point of a molecule in our DFT code, with a search for lower electronic states (4 atoms): 9 s on 8 vCPUs (AMD EPYC).", "HSE06-D3(BJ) single point of a molecule in our DFT code, with a search for lower electronic states (4 atoms): 21 s on 8 vCPUs (AMD EPYC).", "rev-vdW-DF2 single point in our DFT code, with a search for lower electronic states, 2 runs (158 to 162 atoms): 59 to 113 s each on 16 vCPUs (AMD EPYC).", "RPBE single point in our DFT code, with a search for lower electronic states, 2 runs (158 to 162 atoms): 40 to 55 s each on 16 vCPUs (AMD EPYC).", "HSE06-D3(BJ) single point in our DFT code, with a search for lower electronic states, 2 runs (158 to 162 atoms): 22 to 28 s each on one H200.", "r²SCAN+rVV10 force constants by finite differences in our DFT code, 2 runs (158 to 162 atoms): 404 to 988 s each on 16 vCPUs (AMD EPYC).", "r²SCAN+rVV10 force constants by finite differences in our DFT code (4 atoms): 60 s on 8 vCPUs (AMD EPYC).", "single points of a molecule or a capped cluster in HSE06-D3(BJ), ωB97M-V, r²SCAN+rVV10, in a triple-zeta basis, in our DFT code, 3 runs (4 to 25 atoms): 8 to 64 s each on 8 vCPUs (AMD EPYC)."]}